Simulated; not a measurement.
{"formula": "URu2Si2", "space_group": "I4/mmm", "property": "magnetic ground state among collinear orders", "method": {"name": "r²SCAN", "program": "dft", "known_error": "On compounds of Ce, Yb and the actinides in our tests, it told rightly whether a magnet has a net moment or is an antiferromagnet in 29 of 41, and gave moments to 30 of 43 that have no magnetic order."}, "notes": ["The moments are spins alone, and a site's is that within a sphere whose radius is about 0.4 of its atom's shortest bond.", "The values with spin–orbit coupling rest on a further run, with no atom moved and the spins started along c. All the others leave it out.", "The polarisation is averaged over about 0.1 eV.", "A partly filled 5f shell has several states in r²SCAN, and a calculation can end in one that is up to 0.1 eV per atom above the lowest, with another gap and another ranking of the magnetic orders. In our tests, r²SCAN's volumes for metals with moments on uranium ran from 4% too small to 7% too large.", "The moments on uranium are the spins alone, without the orbital moment, which opposes the spin and is usually as large or larger. The real moments on uranium, and their order, may be quite different, and in many such metals they vanish.", "DFT can miss strong correlation in the 5f bands of uranium, so the real states at the Fermi level may be quite different.", "r²SCAN can give a metal moments that are too large, or that the real one lacks, and can choose the wrong order."], "caution": "Some of these results are doubtful; see the notes after them.", "structure": {"cell": {"a": 4.165, "c": 9.554}, "sites": [["U", "2a", 0, 0, 0], ["Ru", "4d", 0, 0.5, 0.25], ["Si", "4e", 0, 0, 0.3702]], "relaxed_in": "r²SCAN", "starting_structure": "a measured one from the Crystallography Open Database"}, "values": {"magnetic_order": "ferromagnetic", "kind_of_order_is_decided_in_this_method": false, "net_moment_μB_per_formula_unit": 2.33, "magnetisation_T": 0.33, "site_moments_μB": {"U": 2.26, "Ru": -0.12}, "spin_polarisation_at_fermi_level_percent": 3, "with_spin_orbit": {"sizes_of_spin_moments_μB": {"U": 2.08}, "net_spin_moment_μB_per_formula_unit": 2.11}, "without_it_on_the_same_k_points": {"sizes_of_spin_moments_μB": {"U": 2.25}, "net_spin_moment_μB_per_formula_unit": 2.29}, "list_of_orders": [{"order": "parallel spins", "energy_meV_per_magnetic_atom": 0}, {"order": "spins opposed in half of the U–U pairs at 4.16 Å and 1/4 at 5.61 Å", "energy_meV_per_magnetic_atom": 0.9}, {"order": "spins opposed in all of the U–U pairs at 4.16 Å and half at 5.61 Å", "energy_meV_per_magnetic_atom": 5.7}, {"order": "spins opposed in 1/4 of the U–U pairs at 4.16 Å and 1/4 at 5.61 Å", "energy_meV_per_magnetic_atom": 9.0}]}, "measured": ["Measurements find no magnetic order (with a hidden order of unknown kind below 17.5 K; quoted by Knafo et al., Nature Communications, 2016).", "Measured: ordered moment 0.03 μB (CeCu2Si2 type, for U).", "Measured: ordered moment 0.03 μB (for U, approximate saturation moment).", "Measured: ordered moment 0.03 μB (for U, low temperature ordered moment)."], "ground_state": {"method": "r²SCAN", "program": "dft", "energy_above_hull_meV_per_atom": 0}, "notes_on_the_results": {"notes": ["By their coarse meshes of k-points, the list's energies can be several meV off.", "The magnetic order is undecided, since the lowest states are too close to rank with confidence. One of them has opposed spins and no net moment, and the values are for another.", "This is the lowest state found from seven collinear starts. The list's distances and energies, per U, are from rougher runs with fewer k-points, on the structure relaxed from parallel spins. With the two compared states relaxed and with the full k-points, the best other state lies 0.3 meV per U higher. The list leaves out further states, from +13.8 up."]}}